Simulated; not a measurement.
{"formula": "Ca3ZnO4", "space_group": "P4/mmm", "property": "Raman spectrum", "method": {"name": "harmonic modes at Γ, from force constants, Born charges and Raman tensors by perturbation theory in r²SCAN, with Placzek's formula for a powder's areas at 532 nm and 300 K, off resonance", "program": "The DFT code, with our own scripts for the modes, their symmetries and their areas", "known_error": "In our tests on 40 insulators, half of 110 measured Raman lines were met within 1.4%, and nine in ten within 7%; none of those crystals had an imaginary mode at Γ."}, "notes": ["Strongest means of largest area. Widths aren't calculated, and a narrow line may stand taller.", "Only a few kinds of bond are examined in naming a mode's motion, so it may also stretch others.", "The remaining notes are on the crystal's structure and ground state.", "The gap in r²SCAN is typically 20 to 30% too narrow, by our tests."], "caution": "Some of these results are doubtful; see the notes after them.", "values": {"lines_allowed_by_symmetry": 4, "strongest_line_cm-1": null, "strongest_line_percent_of_area": null, "strongest_line_efficiency_1e-9_per_cm_per_sr": null, "total_efficiency_1e-9_per_cm_per_sr": null, "lines": [{"frequency_cm-1": 140, "symmetry": "Eg", "area_percent_of_strongest": null, "kinetic_energy_and_motion": "Ca 82%, O 18%"}, {"frequency_cm-1": 253, "symmetry": "A1g", "area_percent_of_strongest": null, "kinetic_energy_and_motion": "Ca 65%, O 35%"}, {"frequency_cm-1": 363, "symmetry": "Eg", "area_percent_of_strongest": null, "kinetic_energy_and_motion": "O 82%, Ca 18%; stretches Ca–O"}, {"frequency_cm-1": 481, "symmetry": "A1g", "area_percent_of_strongest": null, "kinetic_energy_and_motion": "O 65%, Ca 35%"}], "optical_modes_by_where_symmetry_allows_them": {"Raman": "2A1g + 2Eg", "infrared": "5A2u + 5Eu"}, "mean_electronic_permittivity": 3.91}, "structure": {"cell": {"a": 3.335, "c": 9.232}, "sites": [["Ca", "1a", 0, 0, 0], ["Ca", "2h", 0.5, 0.5, 0.263], ["Zn", "1b", 0, 0, 0.5], ["O", "1c", 0.5, 0.5, 0], ["O", "1d", 0.5, 0.5, 0.5], ["O", "2g", 0, 0, 0.2666]], "relaxed_in": "r²SCAN", "starting_structure": "a calculated one from the Alexandria database"}, "ground_state": {"method": "r²SCAN", "program": "dft", "energy_above_hull_meV_per_atom": 84, "magnetic_order": "none"}, "notes_on_the_results": {"notes": ["By the unsettled areas, the line of largest area, at 253 cm⁻¹ and of symmetry A1g, has an efficiency of 89.0 × 10⁻⁹ per cm and steradian, and 72% of the area of all the lines. Together, they have 123 × 10⁻⁹ per cm and steradian.", "No strongest line or area counts as a value, since the structure is unstable as calculated.", "In the vibration at 253 cm⁻¹, with the largest move of an atom taken as 0.1 Å, the first-order changes of length include 0.00 to +0.10 Å for Zn–O (2.15 to 2.36 Å long, and changing most at 2.15) and −0.10 to +0.09 Å for Ca–O (2.19 to 2.46 Å long, and changing most at 2.46).", "For the three strongest lines by the unsettled areas, the sites with at least 15% of the kinetic energy are: Ca2 (65%) and O3 (35%) in the A1g line at 253 cm⁻¹; O3 (65%) and Ca2 (35%) in the A1g line at 481 cm⁻¹; Ca2 (82%) and O3 (18%) in the Eg line at 140 cm⁻¹. An element's sites are numbered in the structure's order.", "An imaginary frequency means that in r²SCAN the crystal would distort along that vibration. Moving the atoms along the vibration at 170i cm⁻¹ would lower the space group to Amm2 or Pmm2, or further, depending on how its components are combined.", "An imaginary mode, Eu at 170i cm⁻¹, isn't Raman-active, and so isn't among the lines.", "Its harmonic spectrum, by frozen waves, has a mode of 170i cm⁻¹ at Γ, so the crystal may distort at 0 K, and all of this is for the undistorted structure."]}, "run_times": {"this_property": ["r²SCAN DFPT Γ-point phonons, permittivity and Born charges with their ground state (8 atoms, 100 k-points, further k-points of its own for the field's response): 32 s on 4 vCPUs (AMD EPYC).", "r²SCAN DFPT Raman tensors and χ⁽²⁾ with their ground state (8 atoms, 50 k-points, 147-point k-mesh for the density and further k-points of its own for the field's response): 20 s on 16 vCPUs (AMD EPYC).", "Together these used 7.5 vCPU-minutes."]}}